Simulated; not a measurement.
{"formula": "Ba4Pt2Ag5", "space_group": "P2/m", "property": "Bader charges", "method": {"name": "r²SCAN, with Bader's analysis of the density", "program": "our DFT code", "known_error": "In our tests on over 100 crystals, our DFT code's and VASP's mean charges of an element differed by 0.01 e in the median, and by about 0.3 e at most, in perchlorates, where our DFT code's match a calculation with all the electrons."}, "notes": ["Sites are numbered by element in the order of the structure's list, and are given only where an element's atoms differ by 0.05 e or more.", "A Bader charge is not an oxidation state: in a salt it's usually smaller, and in an alloy it also counts how the atoms share the space.", "Our own script averages the atoms' charges, and gives any maximum of the density on a bond between two like atoms of a non-metal or metalloid to those atoms.", "Electrons between the atoms, as in an electride, count as an atom's unless the density has a maximum there.", "The values leave out spin–orbit coupling."], "structure": {"cell": {"a": 7.74, "b": 4.493, "c": 9.314, "beta": 92.16}, "sites": [["Ba", "2m", 0.2615, 0, 0.3879], ["Ba", "2m", 0.2843, 0, 0.8489], ["Pt", "2n", 0.4378, 0.5, 0.6329], ["Ag", "1b", 0, 0.5, 0], ["Ag", "2n", 0.0786, 0.5, 0.6362], ["Ag", "2n", 0.3501, 0.5, 0.1202]], "relaxed_in": "r²SCAN", "starting_structure": "a calculated one from the Alexandria database"}, "values": {"mean_charges_e": {"Ba": 1.27, "Pt": -1.12, "Ag": -0.57}, "charges_of_unlike_sites_e": {"Ag1": -0.53, "Ag2": -0.59, "Ag3": -0.56}, "mean_basin_volumes_Å3": {"Ba": 27.8, "Pt": 28.8, "Ag": 30.9}}, "ground_state": {"method": "r²SCAN", "program": "our DFT code", "energy_above_hull_meV_per_atom": 84, "magnetic_order": "none"}, "run_times": {"this_property": ["Our DFT code, r²SCAN single point with Bader charges (11 atoms, 280 k-points): 16 s on 16 vCPUs (AMD EPYC)."]}}